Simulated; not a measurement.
{"series": "Ions by the loss of I from SiF₄₋ₙIₙ, in the gas", "what_changes": "the number of F ligands that I replaces, n", "about": "These values are gathered from the members' own records, and the series may have further members that aren't given here. A pair of members is compared in the methods that have both. The methods disagree on it if two put it in opposite orders, each by more than any stated margin, and it's otherwise too close to tell if one is within that margin. Signs are counted likewise. A percentage is null where the mean size is within the margin. Agreement between methods doesn't show that they're right.", "quantities": [{"quantity": "the threshold at 0 K of dissociative attachment, with the electron on what is lost, in eV", "methods_and_checks": ["A threshold is the least energy that an electron has to bring for the parts at rest, with no barrier or resonance calculated, and a negative one means that the step gives out energy. Single points in PySCF, in a triple-zeta basis with diffuse functions (quadruple zeta for CCSD(T)), on ωB97X-D3(BJ) structures, with a shared spin–orbit shift and, unless the value is vertical, zero-point energy. A member may never have been made. Each ion has the lowest form that any start reached. Other isomers weren't searched for, and may lie lower. Thresholds of attachment aren't checked against measurements."], "members": [{"member": "e⁻ + SiF3I → SiF3 + I⁻", "ωB97M-V": 0.46, "PBE0-D3(BJ)": 0.37, "r²SCAN-D4": 0.3, "B2GP-PLYP-D3(BJ)": 0.43, "CCSD(T)": 0.42}, {"member": "e⁻ + SiF2I2 → SiF2I + I⁻", "ωB97M-V": 0.23, "PBE0-D3(BJ)": 0.17, "r²SCAN-D4": 0.08, "B2GP-PLYP-D3(BJ)": 0.23, "CCSD(T)": 0.2}, {"member": "e⁻ + SiFI3 → SiFI2 + I⁻", "ωB97M-V": 0.04, "PBE0-D3(BJ)": -0.01, "r²SCAN-D4": -0.13, "B2GP-PLYP-D3(BJ)": 0.06, "CCSD(T)": 0.0}, {"member": "e⁻ + SiI4 → SiI3 + I⁻", "ωB97M-V": -0.15, "PBE0-D3(BJ)": -0.19, "r²SCAN-D4": -0.35, "B2GP-PLYP-D3(BJ)": -0.12, "CCSD(T)": -0.21}], "agreement": {"margin": 0.05, "all methods": {"on_each_member's_sign": {"agree": 3, "disagree": 1}, "on_each_pair's_order": {"agree": 6, "disagree": 0}}, "PBE0-D3(BJ) against ωB97M-V": {"on_each_member's_sign": {"agree": 3, "disagree": 0, "too_close_to_tell": 1}, "on_each_pair's_order": {"agree": 6, "disagree": 0}, "mean_difference": -0.06, "mean_absolute_difference_as_percent_of_the_mean_size": 27.3, "mean_absolute_difference_in_changes_between_members_as_percent_of_their_mean_size": 7.9}, "r²SCAN-D4 against ωB97M-V": {"on_each_member's_sign": {"agree": 3, "disagree": 0, "too_close_to_tell": 1}, "on_each_pair's_order": {"agree": 6, "disagree": 0}, "mean_difference": -0.17, "mean_absolute_difference_as_percent_of_the_mean_size": 77.3, "mean_absolute_difference_in_changes_between_members_as_percent_of_their_mean_size": 7.9}, "B2GP-PLYP-D3(BJ) against ωB97M-V": {"on_each_member's_sign": {"agree": 3, "disagree": 0, "too_close_to_tell": 1}, "on_each_pair's_order": {"agree": 6, "disagree": 0}, "mean_difference": 0.005, "mean_absolute_difference_as_percent_of_the_mean_size": 9.1, "mean_absolute_difference_in_changes_between_members_as_percent_of_their_mean_size": 9.9}, "CCSD(T) against ωB97M-V": {"on_each_member's_sign": {"agree": 3, "disagree": 0, "too_close_to_tell": 1}, "on_each_pair's_order": {"agree": 6, "disagree": 0}, "mean_difference": -0.0425, "mean_absolute_difference_as_percent_of_the_mean_size": 19.3, "mean_absolute_difference_in_changes_between_members_as_percent_of_their_mean_size": 4.5}}}, {"quantity": "the threshold at 0 K of dissociative ionisation, in eV", "methods_and_checks": ["A threshold is the least energy that an electron has to bring for the parts at rest, with no barrier or resonance calculated, and a negative one means that the step gives out energy. Single points in PySCF, in a triple-zeta basis with diffuse functions (quadruple zeta for CCSD(T)), on ωB97X-D3(BJ) structures, with a shared spin–orbit shift and, unless the value is vertical, zero-point energy. A member may never have been made. Each ion has the lowest form that any start reached. Other isomers weren't searched for, and may lie lower. The check that follows covers only the members that are marked as within it. On 16 measured thresholds of dissociative ionisation (of halomethanes, three hydrides and three carbonyls), ωB97M-V is off by a mean of 0.25 eV (2.1%), which passes the limit of 3% that was set beforehand, as do its trends."], "members": [{"member": "e⁻ + SiF3I → SiF3⁺ + I + 2 e⁻", "ωB97M-V": 12.39, "PBE0-D3(BJ)": 12.58, "r²SCAN-D4": 12.54, "B2GP-PLYP-D3(BJ)": 12.45, "CCSD(T)": 12.44}, {"member": "e⁻ + SiF2I2 → SiF2I⁺ + I + 2 e⁻", "ωB97M-V": 11.21, "PBE0-D3(BJ)": 11.37, "r²SCAN-D4": 11.34, "B2GP-PLYP-D3(BJ)": 11.24, "CCSD(T)": 11.21}, {"member": "e⁻ + SiFI3 → SiFI2⁺ + I + 2 e⁻", "ωB97M-V": 10.49, "PBE0-D3(BJ)": 10.6, "r²SCAN-D4": 10.54, "B2GP-PLYP-D3(BJ)": 10.48, "CCSD(T)": 10.45}, {"member": "e⁻ + SiI4 → SiI3⁺ + I + 2 e⁻", "ωB97M-V": 10.0, "PBE0-D3(BJ)": 10.07, "r²SCAN-D4": 9.96, "B2GP-PLYP-D3(BJ)": 9.96, "CCSD(T)": 9.93}], "agreement": {"margin": 0.05, "all methods": {"on_each_member's_sign": {"agree": 4, "disagree": 0}, "on_each_pair's_order": {"agree": 6, "disagree": 0}}, "PBE0-D3(BJ) against ωB97M-V": {"on_each_member's_sign": {"agree": 4, "disagree": 0}, "on_each_pair's_order": {"agree": 6, "disagree": 0}, "mean_difference": 0.132, "mean_absolute_difference_as_percent_of_the_mean_size": 1.2, "mean_absolute_difference_in_changes_between_members_as_percent_of_their_mean_size": 5.2}, "r²SCAN-D4 against ωB97M-V": {"on_each_member's_sign": {"agree": 4, "disagree": 0}, "on_each_pair's_order": {"agree": 6, "disagree": 0}, "mean_difference": 0.0725, "mean_absolute_difference_as_percent_of_the_mean_size": 0.8, "mean_absolute_difference_in_changes_between_members_as_percent_of_their_mean_size": 8.2}, "B2GP-PLYP-D3(BJ) against ωB97M-V": {"on_each_member's_sign": {"agree": 4, "disagree": 0}, "on_each_pair's_order": {"agree": 6, "disagree": 0}, "mean_difference": 0.01, "mean_absolute_difference_as_percent_of_the_mean_size": 0.3, "mean_absolute_difference_in_changes_between_members_as_percent_of_their_mean_size": 4.3}, "CCSD(T) against ωB97M-V": {"on_each_member's_sign": {"agree": 4, "disagree": 0}, "on_each_pair's_order": {"agree": 6, "disagree": 0}, "mean_difference": -0.015, "mean_absolute_difference_as_percent_of_the_mean_size": 0.4, "mean_absolute_difference_in_changes_between_members_as_percent_of_their_mean_size": 5.1}}}, {"quantity": "the threshold at 0 K of dissociative attachment, with the electron on what remains, in eV", "methods_and_checks": ["A threshold is the least energy that an electron has to bring for the parts at rest, with no barrier or resonance calculated, and a negative one means that the step gives out energy. Single points in PySCF, in a triple-zeta basis with diffuse functions (quadruple zeta for CCSD(T)), on ωB97X-D3(BJ) structures, with a shared spin–orbit shift and, unless the value is vertical, zero-point energy. A member may never have been made. Each ion has the lowest form that any start reached. Other isomers weren't searched for, and may lie lower. Thresholds of attachment aren't checked against measurements."], "members": [{"member": "e⁻ + SiF3I → SiF3⁻ + I", "ωB97M-V": 0.84, "PBE0-D3(BJ)": 1.05, "r²SCAN-D4": 1.14, "B2GP-PLYP-D3(BJ)": 1.03, "CCSD(T)": 0.98}, {"member": "e⁻ + SiF2I2 → SiF2I⁻ + I", "ωB97M-V": 0.15, "PBE0-D3(BJ)": 0.38, "r²SCAN-D4": 0.42, "B2GP-PLYP-D3(BJ)": 0.35, "CCSD(T)": 0.27}, {"member": "e⁻ + SiFI3 → SiFI2⁻ + I", "ωB97M-V": -0.26, "PBE0-D3(BJ)": -0.03, "r²SCAN-D4": -0.04, "B2GP-PLYP-D3(BJ)": -0.05, "CCSD(T)": -0.17}, {"member": "e⁻ + SiI4 → SiI3⁻ + I", "ωB97M-V": -0.57, "PBE0-D3(BJ)": -0.35, "r²SCAN-D4": -0.39, "B2GP-PLYP-D3(BJ)": -0.37, "CCSD(T)": -0.52}], "agreement": {"margin": 0.05, "all methods": {"on_each_member's_sign": {"agree": 3, "disagree": 0, "too_close_to_tell": 1}, "on_each_pair's_order": {"agree": 6, "disagree": 0}}, "PBE0-D3(BJ) against ωB97M-V": {"on_each_member's_sign": {"agree": 3, "disagree": 0, "too_close_to_tell": 1}, "on_each_pair's_order": {"agree": 6, "disagree": 0}, "mean_difference": 0.223, "mean_absolute_difference_as_percent_of_the_mean_size": 48.9, "mean_absolute_difference_in_changes_between_members_as_percent_of_their_mean_size": 1.5}, "r²SCAN-D4 against ωB97M-V": {"on_each_member's_sign": {"agree": 3, "disagree": 0, "too_close_to_tell": 1}, "on_each_pair's_order": {"agree": 6, "disagree": 0}, "mean_difference": 0.242, "mean_absolute_difference_as_percent_of_the_mean_size": 53.3, "mean_absolute_difference_in_changes_between_members_as_percent_of_their_mean_size": 8.8}, "B2GP-PLYP-D3(BJ) against ωB97M-V": {"on_each_member's_sign": {"agree": 3, "disagree": 0, "too_close_to_tell": 1}, "on_each_pair's_order": {"agree": 6, "disagree": 0}, "mean_difference": 0.2, "mean_absolute_difference_as_percent_of_the_mean_size": 44.0, "mean_absolute_difference_in_changes_between_members_as_percent_of_their_mean_size": 1.3}, "CCSD(T) against ωB97M-V": {"on_each_member's_sign": {"agree": 4, "disagree": 0}, "on_each_pair's_order": {"agree": 6, "disagree": 0}, "mean_difference": 0.1, "mean_absolute_difference_as_percent_of_the_mean_size": 22.0, "mean_absolute_difference_in_changes_between_members_as_percent_of_their_mean_size": 6.5}}}]}